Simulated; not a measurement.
{"formula": "As2S3", "space_group": "P-1", "property": "surface energy and band edges", "of": {"face": "(0 1 0)", "termination": "S, with S at 0.33 Å and As at 0.49 Å beneath it as cut"}, "method": {"name": "r²SCAN+rVV10 on a slab, with HSE06 for the band edges that are marked so", "program": "dft", "known_error": "In our tests on ten faces, ionisation energies were on average 0.4 eV off in HSE06 and 0.8 in r²SCAN, and up to 1.1 and 1.7 too low (MgO), and seven faces' affinities 0.3 and 0.4 eV off on average, and up to 0.9 and 1.2; the surface energy is untested."}, "notes": ["Layers, chains or molecules can stay where the learned potential left them, with forces under the limit, so the outer atoms' moves are unsure.", "The cut breaks 3.5 As–S (2.26 Å) bonds per nm², for the two new faces together.", "The slab is bare and stoichiometric. A learned potential (PET-OMat) chose its cut and starting positions, from which r²SCAN+rVV10 relaxed it, with its middle held. A reconstruction may have been missed.", "The remaining notes are on the crystal's structure and ground state.", "A real form can lie above another if it is made at high pressure or temperature. DFT can also misrank two forms, as r²SCAN puts rutile above anatase, and hcp Co above bcc.", "The gap in r²SCAN+rVV10 is typically 20 to 30% too narrow, by our tests."], "caution": "Some of these results are doubtful; see the notes after them.", "structure": {"cell": {"a": 5.759, "b": 8.807, "c": 10.266, "alpha": 77.9, "beta": 76.19, "gamma": 89.85}, "sites": [["As", "2i", 0.0648, 0.1369, 0.3318], ["As", "2i", 0.1881, 0.8271, 0.1626], ["As", "2i", 0.3766, 0.6764, 0.8339], ["As", "2i", 0.3911, 0.3616, 0.6723], ["S", "2i", 0.0543, 0.2759, 0.6262], ["S", "2i", 0.0985, 0.0804, 0.1213], ["S", "2i", 0.2475, 0.4236, 0.881], ["S", "2i", 0.2427, 0.3802, 0.2523], ["S", "2i", 0.311, 0.7761, 0.6228], ["S", "2i", 0.4986, 0.1182, 0.7556]], "relaxed_in": "r²SCAN+rVV10", "starting_structure": "a measured one from the Crystallography Open Database", "slab": {"atoms": 60, "thickness_A": 25.8, "surface_cell": {"a": 5.76, "b": 10.27, "gamma": 103.8}}}, "values": {"surface_energy_J_per_m2": 0.33, "ionisation_energy_eV": 6.09, "electron_affinity_eV": 4.06, "ionisation_energy_hse06_eV": 6.42, "electron_affinity_hse06_eV": 3.79, "gap_at_face_eV": 2.03, "tensile_surface_stress_averaged_over_directions_N_per_m": -0.2, "outer_atoms_move_out_from_slab_middle_A": {"S": 0.26}}, "ground_state": {"method": "r²SCAN+rVV10", "program": "dft", "energy_above_hull_meV_per_atom": 6, "magnetic_order": "none"}, "notes_on_the_results": {"notes": ["Relaxing forms new As–S bonds of 2.31 Å in place of severed ones.", "It moves S atoms by up to 1.5 Å, so the values are of a face that has rearranged, and may no longer end as it was cut.", "The remaining notes are on the crystal's structure and ground state.", "The crystal lies 6 meV per atom above another structure of this formula, a measured one (COD 9008211) in space group P2_1/c."]}, "run_times": {"this_property": ["The learned potential PET-OMat, first guess at the structure, which DFT may not use (20 atoms): 7 s on 4 vCPUs (AMD EPYC).", "The learned potential PET-OMat, screening and relaxations of candidate slabs, 3 runs (at most 128 atoms): from 93 s (1 face) to 12 min (14 faces) on 16 vCPUs (AMD EPYC), summing to 16 min.", "r²SCAN+rVV10 relaxation in a fixed cell, 9 runs (6 k-points, cell with vacuum): from 15 s (60 atoms, 2 steps) to 52 s (60 atoms, 7 steps) on 16 vCPUs (AMD EPYC), summing to 4.4 min.", "r²SCAN+rVV10 single point, 16 runs: from 5 s (20 atoms, 24 k-points) to 29 s (60 atoms, 8 k-points, cell with vacuum) on 16 vCPUs (AMD EPYC), summing to 4.0 min.", "r²SCAN+rVV10 single point with band energies, 5 runs: from 8 s (20 atoms, 24 k-points, bands at 1 k-point) to 63 s (60 atoms, 12 k-points, bands at 29 k-points, cell with vacuum) on 16 vCPUs (AMD EPYC), summing to 4.0 min.", "r²SCAN+rVV10 single point with band energies (20 atoms, 16 k-points, bands at 1 k-point): 13 s on 4 vCPUs (AMD EPYC).", "HSE06 single point with band energies (20 atoms, 24 k-points, bands at 4 k-points): 30 s on 32 vCPUs (AMD EPYC).", "HSE06 single point, 4 runs (40 atoms, cell with vacuum): from 6.8 min (3 k-points) to 17 min (6 k-points) on 16 vCPUs (AMD EPYC), summing to 56 min.", "Together these used 23 vCPU-hours.", "These runs were for 5 cuts of its faces together."]}}